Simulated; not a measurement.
{"formula": "Cs2PoF6", "space_group": "P-3m1", "property": "elastic stiffness", "method": {"name": "r²SCAN, from the stresses under strains of about 1% with the atoms relaxed, at 0 K", "program": "dft", "known_error": "In our tests of r²SCAN on semiconductors and insulators without moments, the bulk modulus was typically 6% from the measured one (167 crystals), and the shear modulus 4%, mostly too high (57), but no tested crystal had Po."}, "notes": ["The constants are the independent ones, in Voigt's notation, with x along a and y in the plane of a and b.", "The first three moduli are a polycrystal's, as Hill's means of Reuss's and Voigt's bounds, and they give the sound speeds and the Debye temperature. The hydrostatic bulk modulus is a single crystal's, in the limit of zero pressure. The minimum conductivity is Cahill's estimate of what vibrations alone would carry in the same solid fully disordered, at high temperature, and isn't the crystal's.", "An elastically stable crystal can still have unstable vibrations.", "The values leave out spin–orbit coupling.", "The remaining notes are on the crystal's structure and ground state.", "Nearly all the compounds of Po from which the hull is built are copies of like elements' compounds, so a missing competing phase is likelier than usual.", "Without spin–orbit coupling, the gap in r²SCAN of a compound of Pb, Bi or Po can be far wider than the real one, as it is in PbTe and Bi₂Te₃.", "With spin–orbit coupling a gap in r²SCAN is usually too narrow, so it needn't be nearer the real one than the gap without."], "structure": {"cell": {"a": 6.562, "c": 4.989}, "sites": [["Cs", "2d", "1/3", "2/3", 0.2981], ["Po", "1a", 0, 0, 0], ["F", "6i", 0.1596, 0.8404, 0.7694]], "relaxed_in": "r²SCAN", "starting_structure": "a guess, made by putting other elements into another crystal's structure, with its cell estimated from like compounds, by learned potentials and a fit to DFT's volumes"}, "values": {"bulk_modulus_GPa": 23.3, "shear_modulus_GPa": 11.4, "young_modulus_GPa": 29.5, "poisson_ratio": 0.29, "elastically_stable": true, "elastic_constants_GPa": {"C11": 39.2, "C12": 17.4, "C13": 16.9, "C33": 30.8, "C44": 14.2, "C14": -1.7}, "density_g_per_cm3": 5.26, "hydrostatic_bulk_modulus_GPa": 23.2, "bulk_modulus_bounds_GPa": [23.2, 23.5], "shear_modulus_bounds_GPa": [11.1, 11.7], "universal_anisotropy_index": 0.28, "bulk_over_shear_modulus": 2.04, "young_moduli_along_x_y_z_GPa": [27.4, 27.4, 20.7], "linear_compressibilities_along_x_y_z_per_TPa": [11.9, 11.9, 19.5], "longitudinal_sound_speed_km_per_s": 2.71, "transverse_sound_speed_km_per_s": 1.48, "mean_sound_speed_km_per_s": 1.65, "debye_temperature_K": 179, "minimum_lattice_thermal_conductivity_W_per_m_K": 0.42}, "ground_state": {"method": "r²SCAN", "program": "dft", "energy_above_hull_meV_per_atom": 0, "magnetic_order": "none"}, "notes_on_the_results": {"notes": ["A constant may depend on the strain's size. That was only roughly checked, since with Po the energies are noisy at the usual cutoff."]}, "run_times": {"this_property": ["r²SCAN relaxation in a fixed cell for the elastic constants, 4 runs (9 atoms, 150 k-points): from 29 s to 29 s (both of those: 4 steps) on 16 vCPUs (Intel Xeon), summing to 1.9 min.", "r²SCAN relaxation in a fixed cell for the elastic constants (9 atoms, 150 k-points, 1 step): 18 s on 4 vCPUs (Intel Xeon).", "Together these used 32 vCPU-minutes."]}}